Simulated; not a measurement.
{"formula": "Rb2AuSb", "space_group": "Cmcm", "property": "band gap", "method": {"name": "HSE06, without phonons or spin–orbit coupling, but for the values that name the coupling", "program": "dft", "known_error": "In our tests on 150 semiconductors to which it gave 1 to 4 eV, HSE06 missed the measured gap by 0.3 eV on average, and was up to about 1 eV too narrow in ionic ones."}, "notes": ["The change that spin–orbit coupling makes to the gap is from HSE06 made self-consistent with it.", "In our tests on 16 gaps under 4 eV, HSE06 with the coupling was 0.2 eV narrower than measured on average, and it can be 1 eV narrower in an ionic crystal."], "values": {"band_gap_eV": 1.67, "gap_type": "direct", "valence_top_at": "Γ", "conduction_bottom_at": "Γ", "least_direct_gap_eV": 1.67, "band_gap_with_spin_orbit_eV": 1.6, "least_direct_gap_with_spin_orbit_eV": 1.6}, "structure": {"cell": {"a": 10.894, "b": 7.925, "c": 6.774}, "sites": [["Rb", "8g", 0.1677, 0.3284, 0.25], ["Au", "4a", 0, 0, 0], ["Sb", "4c", 0, 0.742, 0.25]], "relaxed_in": "r²SCAN+rVV10", "starting_structure": "a calculated one, made by putting other elements into a structure from the Materials Project or the Crystallography Open Database and relaxing it with the learned potential PET-OMat"}, "ground_state": {"method": "r²SCAN+rVV10", "program": "dft", "energy_above_hull_meV_per_atom": 0, "band_gap_eV": 1.36, "band_gap_with_spin_orbit_eV": 1.28, "magnetic_order": "none"}, "run_times": {"this_property": ["HSE06 single point with band energies (8 atoms, 64 k-points, bands at 1 k-point): 15 s on 16 vCPUs (Intel Xeon).", "HSE06 single point (8 atoms, 3×3×3 k-mesh): 5 s on 16 vCPUs (AMD EPYC).", "HSE06+SOC single point (8 atoms, 3×3×3 k-mesh): 43 s on 16 vCPUs (AMD EPYC).", "Together these used 17 vCPU-minutes."]}}